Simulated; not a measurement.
{"material": "amorphous SiO₂/largely crystalline HfO₂ with an oxide layer of 75% Y and 25% Ta", "family": "dipole layers between amorphous silica and largely crystalline hafnia", "design": {"dopant": "Y", "codopant": "Ta", "share": 25}, "added_cations_1e14_per_cm2": {"Ta": 1.81, "Y": 5.44}, "method": "Learned potentials made this structure. NEP89 quenched the two films, and PET-MAD relaxed them, and then, with every mass set to 25 u, melted the middle of the stack at 5000 K, held it at 3200 K for 4.5 ps, cooled it to 1400 K in 9 ps and then to 100 K, and relaxed it. r²SCAN at 500 eV (PAW, Γ point, dipole correction) then relaxed it for up to 12 steps, towards 0.12 eV/Å. Atoms tagged 0 stayed where the potentials put them, and those tagged 2 moved as one body. The undoped stacks' and crystalline oxides' values were calculated beforehand in the DFT code, with the same PAW files. A threshold shift is the vacuum step of a blank, which is the same stack with a layer of HfO₂, less this stack's.", "check_against_measurements": "This method missed its check: for six elements, differences between mean shifts were 0.32 V off, where 0.25 was allowed and predicting no change gives 0.44. That supports a large change's direction, and not its size. The other quantities are unchecked. Measured with Y alone, in other stacks: −0.14 V for 0.1 nm of its oxide, and −0.22 V for 0.7 nm (Zheng et al., IEEE Transactions on Electron Devices, 2022).", "limits": "There is no silicon channel, gate metal or fixed charge, and the layer was put at the interface by hand. The potentials have no explicit long-range electrostatics. PET-MAD's energies favour large dipoles more than r²SCAN's do, so it probably exaggerates differences between layers. The slab's free faces can set its gap. The melt's height is fixed by an assumed volume for each oxide, which the added thickness mostly repeats.", "note": "This is one small glass. Its step scatters from glass to glass by 0.6 to 1.2 V, depending on the layer, so only the mean of many is a prediction. A state's shares are as the DFT code divides it among the atoms, and another division would give other shares.", "zero_of_the_shifts": "The blank only adds HfO₂ to HfO₂, which should shift nothing, yet its vacuum step lies 0.26 ± 0.05 V from that of the stack with no layer, for an unknown cause. So the zero of these shifts is unsure by about that much, and those from the blank were mostly more negative than the measured ones. This layer's mean shift is negative from the blank and positive from the stack with no layer, so the calculation doesn't show which way it moves a threshold.", "threshold_shift_of_all_cells_V": {"mean": -0.205, "standard_error": 0.072, "cells": 128, "mean_from_the_stack_with_no_layer": 0.06}, "r2SCAN": {"vacuum_step_hafnia_less_silica_eV": -1.598, "slab_gap_eV": 4.373, "highest_filled_state_shares": {"Si": 0.0, "O": 0.95, "Hf": 0.04, "Y": 0.0, "Ta": 0.0}, "lowest_empty_state_shares": {"Si": 0.0, "O": 0.4, "Hf": 0.09, "Y": 0.09, "Ta": 0.43}, "threshold_shift_V": 0.054, "largest_force_left_eV_per_angstrom": 0.579, "dopants": {"Ta": {"effective_coordination_number": 4.31, "oxygen_bond_angstrom": 1.887, "share_of_its_oxygens_on_Si": 0.11, "share_of_its_oxygens_on_Hf": 0.44}, "Y": {"effective_coordination_number": 5.11, "oxygen_bond_angstrom": 2.226, "share_of_its_oxygens_on_Si": 0.12, "share_of_its_oxygens_on_Hf": 0.72}}, "Si_O_Si_bridges": 46, "oxygens_on_one_Si": 4, "O_O_bonds": 0}, "structure_from_the_learned_potentials": {"cell_angstrom": [10.5, 10.5, 29.0], "elements": "Si O Si Si Si O O O O Si O O Si O O O O O Si O O Si O O Si Si O Si O Si O O O O Si O O Si O Si O O O Si Si O Si Si Si O Si O O O Si O O O O O O O O Si O O O O O Si O O Hf O Hf O O O O O O Hf O O O Hf Hf O Hf O O Hf Hf Hf O O Hf O Hf O O Hf Hf Hf O Hf O O O Hf O O Hf Hf Hf O O O O O O Hf O O Hf O O O O O O O O O O Hf O O Hf Hf O O O O Y Y O O O Y O O Y Ta O O O Ta O Y O O O O Y O", "tags": "0000100111000100000111001101100111011011100001101100001110011011110010002212121222122121222221112111211221222211221221211221112222211111121111111111111111111111111111", "positions_angstrom": [[8.664, 9.329, 6.044], [10.185, 8.838, 5.983], [7.684, 6.596, 5.897], [7.259, 2.282, 8.323], [7.772, 8.98, 11.366], [2.057, 10.131, 5.965], [5.978, 1.662, 7.529], [2.663, 5.6, 11.067], [6.287, 9.27, 11.983], [2.822, 2.379, 8.925], [9.453, 3.037, 5.05], [3.985, 9.291, 7.44], [4.941, 5.082, 6.07], [10.096, 0.05, 9.143], [10.035, 4.465, 7.299], [1.264, 8.725, 8.028], [8.048, 9.364, 7.564], [1.68, 3.224, 8.096], [7.469, 8.053, 8.363], [4.61, 0.936, 11.764], [3.714, 7.408, 9.6], [2.061, 9.652, 11.928], [6.226, 5.941, 5.554], [8.746, 0.332, 5.433], [5.303, 4.346, 8.955], [4.059, 6.309, 10.76], [8.416, 2.32, 7.207], [9.118, 0.875, 10.17], [4.21, 3.182, 9.02], [5.539, 1.998, 5.983], [4.389, 0.881, 5.713], [9.377, 1.535, 15.918], [10.409, 8.143, 10.225], [7.711, 1.294, 9.487], [3.386, 0.126, 6.754], [2.546, 2.089, 10.52], [0.513, 4.909, 9.757], [2.026, 5.938, 5.917], [2.123, 0.597, 12.696], [4.882, 9.883, 11.403], [6.802, 3.73, 8.889], [6.88, 1.986, 5.06], [7.811, 8.13, 5.295], [4.512, 8.522, 8.741], [0.859, 4.606, 8.213], [9.823, 2.095, 10.86], [3.182, 1.74, 11.994], [1.22, 8.806, 6.407], [1.139, 5.145, 11.237], [5.197, 5.295, 10.247], [9.922, 4.499, 5.67], [8.8, 5.603, 5.275], [1.813, 5.718, 7.518], [5.887, 7.891, 8.222], [10.276, 7.78, 11.811], [1.066, 3.953, 12.295], [8.611, 10.354, 11.348], [4.932, 5.23, 7.673], [3.539, 5.602, 5.452], [1.819, 9.848, 10.347], [3.389, 2.801, 13.147], [0.9, 5.006, 5.154], [4.881, 9.7, 9.814], [0.626, 9.324, 9.375], [7.709, 8.237, 9.935], [8.72, 8.006, 12.262], [4.967, 3.49, 5.759], [1.839, 7.519, 5.664], [3.588, 9.095, 12.062], [8.409, 1.913, 5.636], [7.998, 6.759, 7.511], [3.024, 1.074, 7.998], [6.246, 5.268, 22.424], [7.358, 3.518, 22.134], [4.65, 10.488, 19.807], [10.079, 0.016, 21.936], [0.45, 3.155, 18.18], [7.688, 1.769, 23.948], [8.23, 4.815, 16.1], [4.879, 1.766, 23.9], [10.078, 3.511, 21.932], [3.582, 0.015, 23.523], [5.836, 3.34, 18.296], [2.11, 0.015, 22.131], [7.359, 0.02, 22.134], [1.996, 8.774, 18.688], [0.994, 1.765, 22.413], [5.852, 7.003, 18.198], [0.996, 8.766, 22.416], [2.438, 8.766, 23.946], [2.437, 1.768, 23.939], [8.834, 3.516, 23.521], [0.996, 5.264, 22.414], [9.782, 3.424, 19.854], [8.607, 1.755, 20.217], [9.367, 6.714, 14.404], [6.247, 8.77, 22.422], [3.121, 5.776, 14.555], [9.713, 6.971, 19.798], [8.474, 3.249, 18.144], [4.83, 0.018, 21.94], [4.629, 7.001, 19.766], [1.928, 5.382, 18.474], [8.833, 0.018, 23.523], [7.69, 5.267, 23.95], [9.82, 3.582, 16.476], [10.132, 1.766, 23.892], [4.88, 5.267, 23.899], [2.108, 7.016, 22.132], [6.244, 1.769, 22.423], [3.807, 8.662, 14.811], [3.412, 5.325, 19.987], [3.582, 7.015, 23.524], [3.58, 3.516, 23.523], [9.805, 0.055, 19.928], [10.077, 7.014, 21.932], [4.88, 8.765, 23.896], [5.923, 0.168, 18.248], [2.437, 5.265, 23.945], [10.488, 3.412, 14.62], [8.533, 0.263, 18.2], [8.836, 7.016, 23.524], [7.69, 8.772, 23.95], [0.737, 1.733, 20.248], [4.494, 3.587, 19.79], [5.903, 5.245, 20.252], [4.829, 7.016, 21.939], [10.132, 5.264, 23.889], [4.829, 3.516, 21.94], [2.109, 3.517, 22.127], [10.132, 8.761, 23.892], [0.534, 0.049, 18.238], [0.77, 8.898, 20.305], [5.954, 8.787, 20.253], [5.926, 1.737, 20.352], [2.047, 1.837, 18.28], [8.71, 5.19, 19.956], [7.358, 7.019, 22.139], [7.783, 5.684, 14.358], [7.118, 1.784, 18.743], [3.474, 1.692, 19.742], [8.749, 8.771, 19.916], [7.91, 4.357, 12.992], [8.596, 9.023, 16.295], [7.216, 8.733, 18.295], [2.1, 3.802, 14.512], [0.911, 8.71, 12.582], [0.626, 7.235, 18.339], [0.74, 5.152, 16.63], [7.18, 5.208, 18.317], [3.053, 10.344, 17.813], [3.076, 7.074, 18.206], [10.091, 7.16, 16.301], [9.746, 10.415, 16.679], [0.774, 9.32, 16.001], [5.99, 6.583, 14.729], [0.196, 6.253, 11.959], [4.328, 7.047, 14.063], [2.121, 1.897, 16.176], [2.656, 10.357, 15.604], [3.015, 3.656, 18.198], [3.455, 8.826, 20.022], [0.724, 5.221, 20.118], [8.61, 6.926, 18.012], [9.589, 3.142, 12.674], [4.63, 6.81, 12.193]]}, "structure_after_r2SCAN": {"cell_angstrom": [10.5, 10.5, 29.0], "elements": "Si O Si Si Si O O O O Si O O Si O O O O O Si O O Si O O Si Si O Si O Si O O O O Si O O Si O Si O O O Si Si O Si Si Si O Si O O O Si O O O O O O O O Si O O O O O Si O O Hf O Hf O O O O O O Hf O O O Hf Hf O Hf O O Hf Hf Hf O O Hf O Hf O O Hf Hf Hf O Hf O O O Hf O O Hf Hf Hf O O O O O O Hf O O Hf O O O O O O O O O O Hf O O Hf Hf O O O O Y Y O O O Y O O Y Ta O O O Ta O Y O O O O Y O", "tags": "0000100111000100000111001101100111011011100001101100001110011011110010002212121222122121222221112111211221222211221221211221112222211111121111111111111111111111111111", "positions_angstrom": [[8.664, 9.329, 6.044], [10.185, 8.838, 5.983], [7.684, 6.596, 5.897], [7.259, 2.282, 8.323], [7.786, 8.853, 11.359], [2.057, 10.131, 5.965], [5.978, 1.662, 7.529], [2.743, 5.362, 10.803], [6.29, 9.158, 11.972], [2.856, 2.402, 8.899], [9.453, 3.037, 5.05], [3.985, 9.291, 7.44], [4.941, 5.082, 6.07], [10.068, 0.012, 9.115], [10.035, 4.465, 7.299], [1.264, 8.725, 8.028], [8.048, 9.364, 7.564], [1.68, 3.224, 8.096], [7.469, 8.053, 8.363], [4.698, 0.927, 11.748], [3.709, 7.417, 9.609], [2.075, 9.756, 11.911], [6.226, 5.941, 5.554], [8.746, 0.332, 5.433], [5.341, 4.363, 8.952], [4.051, 6.252, 10.705], [8.416, 2.32, 7.207], [9.111, 0.821, 10.179], [4.249, 3.197, 9.004], [5.539, 1.998, 5.983], [4.389, 0.881, 5.713], [9.752, 1.648, 15.7], [10.434, 8.159, 10.273], [7.723, 1.304, 9.496], [3.386, 0.126, 6.754], [2.618, 2.091, 10.488], [0.442, 4.934, 9.728], [2.026, 5.938, 5.917], [2.19, 0.714, 12.664], [4.911, 9.865, 11.397], [6.833, 3.741, 8.869], [6.88, 1.986, 5.06], [7.811, 8.13, 5.295], [4.512, 8.522, 8.741], [0.859, 4.606, 8.213], [9.859, 1.958, 10.952], [3.298, 1.795, 11.94], [1.22, 8.806, 6.407], [1.196, 5.087, 11.162], [5.298, 5.347, 10.229], [9.922, 4.499, 5.67], [8.8, 5.603, 5.275], [1.813, 5.718, 7.518], [5.887, 7.891, 8.222], [10.384, 7.779, 11.87], [1.152, 3.866, 12.164], [8.59, 10.238, 11.305], [4.932, 5.23, 7.673], [3.539, 5.602, 5.452], [1.828, 9.9, 10.326], [3.626, 2.882, 13.046], [0.9, 5.006, 5.154], [4.904, 9.694, 9.808], [0.631, 9.321, 9.386], [7.732, 8.097, 9.942], [8.757, 7.869, 12.262], [4.967, 3.49, 5.759], [1.839, 7.519, 5.664], [3.585, 9.152, 12.068], [8.409, 1.913, 5.636], [7.998, 6.759, 7.511], [3.024, 1.074, 7.998], [6.576, 5.437, 22.344], [7.688, 3.687, 22.053], [4.993, 10.646, 19.721], [10.409, 0.185, 21.856], [0.741, 3.158, 18.048], [8.018, 1.938, 23.867], [8.751, 5.214, 15.962], [5.21, 1.935, 23.819], [10.408, 3.68, 21.851], [3.912, 0.184, 23.442], [6.159, 3.515, 18.212], [2.44, 0.184, 22.05], [7.69, 0.19, 22.054], [2.327, 8.939, 18.661], [1.324, 1.934, 22.332], [6.192, 7.192, 18.102], [1.326, 8.935, 22.335], [2.768, 8.936, 23.865], [2.767, 1.937, 23.858], [9.164, 3.685, 23.44], [1.326, 5.433, 22.333], [10.124, 3.588, 19.759], [8.943, 1.943, 20.109], [9.96, 6.964, 14.256], [6.577, 8.939, 22.342], [3.746, 5.699, 14.856], [10.031, 7.141, 19.736], [8.78, 3.446, 17.999], [5.16, 0.188, 21.859], [4.986, 7.184, 19.691], [2.295, 5.595, 18.433], [9.163, 0.187, 23.442], [8.02, 5.436, 23.869], [10.178, 3.794, 16.4], [10.462, 1.936, 23.812], [5.21, 5.436, 23.818], [2.438, 7.185, 22.051], [6.574, 1.938, 22.342], [4.251, 8.678, 14.79], [3.761, 5.506, 19.927], [3.912, 7.184, 23.443], [3.91, 3.685, 23.442], [10.146, 0.239, 19.848], [10.407, 7.184, 21.852], [5.21, 8.934, 23.815], [6.278, 0.346, 18.157], [2.767, 5.434, 23.864], [11.078, 3.528, 14.694], [8.914, 0.467, 18.074], [9.166, 7.185, 23.443], [8.02, 8.941, 23.869], [1.085, 1.9, 20.179], [4.835, 3.761, 19.716], [6.247, 5.424, 20.16], [5.159, 7.185, 21.858], [10.462, 5.433, 23.808], [5.159, 3.685, 21.86], [2.439, 3.686, 22.047], [10.462, 8.93, 23.811], [0.898, 0.198, 18.162], [1.098, 9.078, 20.24], [6.296, 8.959, 20.157], [6.273, 1.906, 20.261], [2.417, 1.974, 18.235], [9.045, 5.34, 19.866], [7.688, 7.188, 22.059], [8.372, 5.907, 14.098], [7.449, 1.967, 18.646], [3.822, 1.863, 19.688], [9.09, 8.967, 19.832], [8.549, 4.319, 13.045], [8.989, 9.171, 16.206], [7.569, 8.914, 18.209], [2.671, 3.761, 14.712], [0.892, 8.878, 12.59], [0.971, 7.408, 18.303], [1.076, 5.313, 16.692], [7.513, 5.396, 18.221], [3.454, 10.476, 17.827], [3.432, 7.269, 18.148], [10.396, 7.274, 16.276], [10.12, 10.574, 16.571], [1.196, 9.448, 15.997], [6.505, 6.714, 14.366], [0.545, 6.341, 11.942], [4.709, 7.035, 14.049], [2.668, 1.951, 16.127], [3.122, 10.368, 15.622], [3.309, 3.82, 18.147], [3.786, 8.986, 19.999], [1.061, 5.354, 20.027], [8.933, 7.116, 17.985], [9.987, 2.826, 12.871], [4.464, 6.752, 12.196]]}, "run_times": ["melt and quench of 2 cells with the learned potential PET-MAD, 64 runs (166 atoms): 3,038 to 5,411 s each on 4 vCPUs (AMD EPYC).", "r²SCAN relaxation, 128 runs (166 atoms): 117 to 782 s each on 16 vCPUs (AMD EPYC, Intel Xeon).", "HSE06 single point, 4 runs (166 atoms): 373 to 841 s each on 16 vCPUs (AMD EPYC, Intel Xeon)."]}